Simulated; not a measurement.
{"formula": "NiTa2F12", "space_group": "P-1", "property": "effective masses", "method": {"name": "r²SCAN+U+rVV10 without spin–orbit coupling or phonons, as the bare bands' conductivity masses, averaged over each edge's carriers at 300 K", "program": "The DFT code and BoltzTraP2 26.3.1"}, "notes": ["A carrier's mass is the harmonic mean over directions.", "The distance to the next band is the least at one k-point, among the states within 0.1 eV of the edge.", "A density-of-states mass is that of one band with both spins which would hold as many carriers.", "Spin–orbit coupling on its heavy atoms can change the masses markedly.", "The moments are held in their order, which a real crystal may have lost at 300 K. Another order, even of nearly the same energy, can halve or double a heavy mass.", "Values are capped at 50 mₑ. A heavier mass is only rough, and the interpolation's noise can make it far too light.", "These masses can depend strongly on the U, and with the same U two codes differed by a quarter in one of our tests. Real carriers in such a crystal may hop as small polarons, which are left out.", "Coordinates of k are in the reciprocal axes of the conventional cell.", "The remaining notes are on the crystal's structure and ground state.", "In our tests on five chlorides and bromides, the gap in r²SCAN with a U was up to 1.5 eV too narrow. We have tested no fluoride, whose gap may be several eV too narrow.", "r²SCAN+U+rVV10 can choose the wrong magnetic order, or give one to a crystal that really has none."], "caution": "Some of these results are doubtful; see the notes after them.", "values": {"electron_mass_mₑ": 24, "electron_masses_by_direction_mₑ": {"at 10° from a": 11, "at 19° from the normal to the ab plane": 41, "at 30° from b": "over 50"}, "electron_mass_within_layers_mₑ": 20, "electron_density_of_states_mass_mₑ": 12, "effective_density_of_conduction_states_at_300_K_per_cm3": 1e+21, "conduction_bottom_at": "zone-boundary point k = (0, 0, 0.5)", "distance_to_the_next_conduction_band_of_its_spin_eV": 0.02, "distance_to_the_conduction_bottom_of_the_other_spin_eV": 0.44, "hole_mass_mₑ": 18, "hole_masses_by_direction_mₑ": {"at 4° from [1−10]": 7.5, "along [110]": 32, "normal to the ab plane": "over 50"}, "hole_mass_within_layers_mₑ": 12, "hole_density_of_states_mass_mₑ": 11, "effective_density_of_valence_states_at_300_K_per_cm3": 9.2e+20, "valence_top_at": "zone-boundary point k = (0.5, 0, 0)", "distance_to_the_next_valence_band_of_its_spin_eV": 0.01, "distance_to_the_valence_top_of_the_other_spin_eV": 0.38}, "structure": {"cell": {"a": 4.934, "b": 5.343, "c": 8.642, "alpha": 74.51, "beta": 89.92, "gamma": 63.15}, "sites": [["Ni", "1a", 0, 0, 0], ["Ta", "2i", 0.2627, 0.5138, 0.7317], ["F", "2i", 0.0315, 0.2635, 0.4484], ["F", "2i", 0.0046, 0.7393, 0.8709], ["F", "2i", 0.0675, 0.2614, 0.8069], ["F", "2i", 0.4501, 0.7471, 0.0643], ["F", "2i", 0.4514, 0.7494, 0.7107], ["F", "2i", 0.4609, 0.7393, 0.3701]], "relaxed_in": "r²SCAN+U+rVV10 (U = 2.4 eV on Ni)", "starting_structure": "a guess, made by putting other elements into another crystal's structure, and relaxing or resizing it with learned potentials"}, "ground_state": {"method": "r²SCAN+U+rVV10", "program": "dft", "energy_above_hull_meV_per_atom": 0, "magnetic_order": "ferromagnetic", "kind_of_order_is_decided_in_this_method": false}, "notes_on_the_results": {"notes": ["Electrons, whose edge lies at the zone-boundary point k = (0, 0, 0.5): 11.2 mₑ at 10° from a, 40.6 at 19° from the normal to the ab plane and 84 at 30° from b, with a harmonic mean of 23.9. Within the layers the mass runs from 11.4 mₑ at 4° from a to 77 at 18° from the normal to the ac plane, with a harmonic mean of 19.9, or 18.6 with the heavier counted as 50. Their density-of-states mass, that of one band with both spins which would hold as many carriers as all their valleys do, is 11.8 mₑ. At the edge's own wavevector, the next band of its spin lies 0.11 eV higher. Among the states within 0.1 eV of the edge, that vertical distance falls to about 0.02 eV. The other spin's edge lies about 0.44 eV higher.", "Holes, whose edge lies at the zone-boundary point k = (0.5, 0, 0): 7.46 mₑ at 4° from [1−10], 32.4 along [110] and 2200 normal to the ab plane, with a harmonic mean of 18.1. Within the layers the mass runs from 7.46 mₑ at 4° from [1−10] to 32.4 along [110], with a harmonic mean of 12.1. Their density-of-states mass, that of one band with both spins which would hold as many carriers as all their valleys do, is 11.0 mₑ. At the edge's own wavevector, the next band of its spin lies 0.14 eV lower. Among the states within 0.1 eV of the edge, that vertical distance falls to about 0.01 eV. The other spin's edge lies about 0.38 eV lower.", "A check of the slopes at some points suggests that the interpolation makes the electrons about 8% too heavy.", "The remaining notes are on the crystal's structure and ground state.", "The magnetic order is undecided, since the lowest states are too close to rank with confidence."], "on_the_method": {"known_error": "We have no test on magnets or on bands as narrow as its electrons' and holes', whose masses depend strongly on the functional and the U, and whose real carriers often hop as small polarons."}}, "run_times": {"this_property": ["r²SCAN+U+rVV10 single point with band energies, 4 runs (15 atoms, 224 k-points, spin-polarised): from 30 s (bands at 162 k-points) to 42 s (bands at 320 k-points) on 16 vCPUs (AMD EPYC), summing to 2.3 min.", "BoltzTraP2, band interpolation and Boltzmann transport (15 atoms, 9 bands, 338 irreducible k-points): 6 s on 4 vCPUs (AMD EPYC).", "Together these used 37 vCPU-minutes."]}}